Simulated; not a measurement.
{"formula": "MgSiO3", "space_group": "C2/c", "property": "point defect", "of": {"defect": "Li on Mg's site", "site": ["Mg", "4e", 0, 0.7286, 0.25]}, "method": {"name": "HSE06 supercell at one k-point, with the atoms held where r²SCAN left them after a search in PBEsol, and corrected for its size", "program": "VASP 6.6.1, with our DFT code for the band gap and the permittivities, and pydefect 0.10.1 for the correction", "known_error": "Only two deep acceptors' levels were checked, which were 0.06 and 0.13 eV deeper than measured; it binds localised holes less deeply than our study in r²SCAN, by up to 2 eV in the widest gaps."}, "notes": ["Charges from +1 to −1 were calculated, in a supercell of 80 atoms whose images lie 9.6 Å apart. There, at one mean-value k-point, away from Γ, VASP relaxed nine defect structures with PBEsol, and then, with r²SCAN, the best at each charge that the defect held. A relaxation stops, often at its first step in the second functional, once it is predicted to gain under 4 meV more in the first or 8 meV in the second, and that gain is counted. One that runs out of steps may have up to 50 meV left. The size correction (after Kumagai and Oba) uses a static permittivity of 6.1 to 8.3 by axis. Of two sites it is on the one that is lowest at a charge of −1, by 0.21 eV in PBEsol. Its other charges were started only there, and on another site its levels may differ.", "Only the nearest neighbours are listed, so longer bonds may be left out.", "The remaining notes are on the crystal's structure and ground state.", "A real form can lie above another if it is made at high pressure or temperature. DFT can also misrank two forms, as r²SCAN puts rutile above anatase, and hcp Co above bcc.", "The gap in r²SCAN is typically 20 to 30% too narrow, by our tests."], "caution": "Some of these results are doubtful; see the notes after them.", "values": {"host_band_gap_eV": 6.64, "stable_charges": [0, -1], "further_charges_may_be_stable": true, "transition_levels": [{"charges": "0/-1", "above_valence_band_eV": 0.92, "below_conduction_band_eV": 5.71}]}, "structure": {"cell": {"a": 9.39, "b": 8.818, "c": 4.993, "beta": 102.45}, "sites": [["Mg", "4e", 0, 0.0958, 0.25], ["Mg", "4e", 0, 0.7286, 0.25], ["Si", "8f", 0.2017, 0.4095, 0.2853], ["O", "8f", 0.1211, 0.2656, 0.1322], ["O", "8f", 0.1218, 0.0916, 0.6408], ["O", "8f", 0.1469, 0.4419, 0.5785]], "relaxed_in": "r²SCAN", "starting_structure": "a calculated one from the Materials Project"}, "ground_state": {"method": "r²SCAN", "program": "our DFT code", "energy_above_hull_meV_per_atom": 9, "magnetic_order": "none"}, "notes_on_the_results": {"notes": ["VASP then ran HSE06 on two of the defect's structures and on the perfect cell, with the atoms held. Those are the states that were stable in r²SCAN or might become so, and the hybrid hasn't tested any other charge. The valence-band top is the perfect cell's highest level, moved by r²SCAN's step from its k-point to the true top, and the gap of 6.6 eV is HSE06's by our DFT code.", "As the Fermi level rises through the gap, the defect's charge goes from 0 to −1. (0/−1) lies 0.92 eV above the valence-band top and 5.71 eV below the conduction-band bottom. No positive state was found to be stable in the gap (but no starting structure put a second hole into the first one's distortion).", "Counting from the valence-band top, the study from r²SCAN's energies, in the same gap, has (0/−1) at 1.83 eV. That study's energy at a charge of 0 isn't plain r²SCAN's, whose self-interaction tends to spread a carrier. The trapped hole's energy is taken from its orbital, as calculated in the same structure without that carrier.", "At a charge of −1, it has 6 O at 2.02 to 2.48 Å, where Mg had 6 O at 2.00 to 2.33 Å. At a charge of 0, with one unpaired electron and 69% of the atoms' spin on one O, it has 6 O at 1.95 to 2.49 Å, where Mg had 6 O at 2.00 to 2.33 Å.", "With self-interaction taken out, the study in r²SCAN traps a hole 1.83 eV from the valence-band top, at a charge of 0. Methods can differ by half an eV or more on such a carrier, even on one structure.", "HSE06 often makes so wide a gap too narrow, by a few tenths of an eV or, in the widest, by over 2 eV, so levels may lie further from one edge or both than is given, and one just inside the true gap may be missed.", "The remaining notes are on the crystal's structure and ground state.", "The crystal lies 9 meV per atom above another structure of this formula, a measured one (COD 1548551) in space group P2_1/c."]}, "run_times": {"this_property": ["Our DFT code, r²SCAN single point (20 atoms, 48 k-points): 9 s on 4 vCPUs (AMD EPYC).", "Our DFT code, HSE06 single point with band energies (20 atoms, 36 k-points, bands at 1 k-point): 38 s on 16 vCPUs (AMD EPYC).", "Our DFT code, r²SCAN single point with band energies (20 atoms, 90 k-points, bands at 4 k-points): 12 s on 4 vCPUs (AMD EPYC).", "Our DFT code, r²SCAN DFPT Γ-point phonons, permittivity and Born charges with their ground state (20 atoms, 48 k-points, further k-points of its own for the field's response): 43 s on 16 vCPUs (AMD EPYC).", "pydefect, finite-size charge corrections, 17 runs: 2 to 5 s each on 4 vCPUs, summing to 52 s.", "Its runs, timed or not, include those on the perfect crystal, and the semilocal search for the defect's structures."]}}